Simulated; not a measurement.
{"formula": "Hf5Te4", "space_group": "I4/m", "property": "surface energy and work function", "of": {"face": "(1 0 0)", "termination": "Te, with Hf at 1.01 Å beneath it as cut"}, "method": {"name": "r²SCAN on a slab", "program": "dft", "known_error": "In our r²SCAN tests, work functions were 0.2 eV too low on average and up to 0.7 (37 faces of 16 crystals), and five elements' mean surface energies within 21% of measurement; compounds' are untested."}, "notes": ["The surface stress is rough: in our test on one face of a metal, it went from 0.8 to 1.9 N/m with the mesh and the thickness.", "The cut isn't flat, but goes round some atoms.", "The cut breaks 9.8 Hf–Hf (3.43 Å) and 9.8 Hf–Te (2.91 Å) bonds per nm², for the two new faces together.", "The slab is bare and stoichiometric. A learned potential (PET-OMat) chose its cut and starting positions, from which r²SCAN relaxed it. A reconstruction may have been missed, and no other thickness was tried.", "The values leave out spin–orbit coupling."], "values": {"surface_energy_J_per_m2": 0.8, "work_function_eV": 3.39, "tensile_surface_stress_averaged_over_directions_N_per_m": -0.5, "outer_atoms_move_out_from_slab_middle_A": {"Te": 0.02}}, "structure": {"cell": {"a": 10.708, "c": 3.802}, "sites": [["Hf", "2a", 0, 0, 0], ["Hf", "8h", 0.3106, 0.3691, 0], ["Te", "8h", 0.0524, 0.2836, 0]], "relaxed_in": "r²SCAN", "starting_structure": "a calculated one from the Materials Project", "slab": {"atoms": 27, "thickness_A": 16.1, "surface_cell": {"a": 3.8, "b": 10.71, "gamma": 90.0}}}, "ground_state": {"method": "r²SCAN", "program": "dft", "energy_above_hull_meV_per_atom": 27, "magnetic_order": "none"}, "run_times": {"this_property": ["The learned potential PET-OMat, first guess at the structure, which DFT may not use (9 atoms): 10 s on 4 vCPUs (AMD EPYC).", "The learned potential PET-OMat, screening and relaxations of candidate slabs, 3 runs (at most 112 atoms): from 40 s (1 face) to 2.1 min (14 faces) on 16 vCPUs, summing to 3.5 min.", "r²SCAN relaxation in a fixed cell, 3 runs (cell with vacuum): from 30 s (18 atoms, 50 k-points, 5 steps) to 2.6 min (36 atoms, 30 k-points, 6 steps) on 16 vCPUs (AMD EPYC), summing to 4.3 min.", "r²SCAN single point, 6 runs: from 40 s (18 atoms, 105 k-points, cell with vacuum) to 99 s (36 atoms, 60 k-points, cell with vacuum) on 16 vCPUs (AMD EPYC), summing to 6.0 min.", "Together these used 3.7 vCPU-hours.", "These runs were for 3 cuts of its faces together."]}}